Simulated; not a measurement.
{"formula": "Cu2AlSeS2", "space_group": "Cc", "property": "orbital make-up of the electronic states", "method": {"name": "r²SCAN, with Löwdin's projections of the states", "program": "our DFT code", "known_error": "In our tests on 61 crystals, our DFT code and VASP agreed within 0.05 eV on a centre and 1 point on a share nine times in ten, but another choice of orbitals often changes a share by 10 to 60% of itself, and typically moves a centre by 0.1 eV, or by 0.3 for an early metal's d and 0.7 for a metal's p."}, "notes": ["Our DFT code projects the states on free atoms' orbitals, made orthogonal by Löwdin's method, and our own script averages over energy, so counts and shares are approximate.", "A shell's centre is the mean energy of the middle 80% of its filled states, over all its element's atoms, and its marks are the means around their 10% and 90% points. Its count includes its share of the bonds, so a formally empty shell has one too.", "Energies are from the Fermi level, and states are counted down to −12 eV, or −17 for Al 3p, Se 4p and S 3p. A shell may have gaps between its marks, so its centre is a mean and needn't be a level. Weight in a distant band can pull a mark far out, and the centre too.", "Densities of states are of both spins, and are converged to about 5%, except beside narrow peaks and in dips. Those at the Fermi level are averaged over about 0.1 eV, so beside a steep edge they take in its tail.", "The rest of the states lies in shells that aren't named, such as most elements' outer s, or in no orbital, as between the atoms. Most metals' empty p shells aren't projected on, so their neighbours' counts and shares take in part of that weight.", "These states are calculated without spin–orbit coupling, which would split Se 4p."], "structure": {"cell": {"a": 6.569, "b": 11.38, "c": 6.476, "beta": 109.02}, "sites": [["Cu", "4a", 0, 0.0921, 0], ["Cu", "4a", 0.0065, 0.2576, 0.4827], ["Al", "4a", 0.4948, 0.0843, 0.4942], ["Se", "4a", 0.3783, 0.4149, 0.1141], ["S", "4a", 0.3742, 0.0815, 0.1193], ["S", "4a", 0.3726, 0.2463, 0.6143]], "relaxed_in": "r²SCAN", "starting_structure": "a calculated one from the Open Quantum Materials Database"}, "values": {"filled_shells": {"Cu 3d": {"electrons_per_atom": 9.6, "centre_eV": -2.15, "lower_mark_eV": -3.9, "upper_mark_eV": -0.8}, "Al 3p": {"electrons_per_atom": 1.6, "centre_eV": null, "lower_mark_eV": null, "upper_mark_eV": -1.8}, "Se 4p": {"electrons_per_atom": 4.8, "centre_eV": -3.25, "lower_mark_eV": -5.4, "upper_mark_eV": -0.5}, "S 3p": {"electrons_per_atom": 4.8, "centre_eV": -3.95, "lower_mark_eV": -5.9, "upper_mark_eV": -0.9}}, "states_at_the_fermi_level_per_eV_per_atom": 0.54, "mean_states_per_eV_per_atom_in_ranges_from_the_fermi_level": {"−1.5 to 0 eV": 0.91, "−0.3 to 0 eV": 0.62, "0 to 0.3 eV": 0.48, "0 to 1.5 eV": 0.11}, "shares_at_the_fermi_level_percent": {"Cu 3d": 42, "S 3p": 27, "Se 4p": 25, "Al 3p": 1, "the rest": 4}, "states_at_the_fermi_level_per_eV_per_atom_of_its_element": {"Cu 3d": 0.68, "Al 3p": 0.046, "Se 4p": 0.81, "S 3p": 0.43}}, "ground_state": {"method": "r²SCAN", "program": "our DFT code", "energy_above_hull_meV_per_atom": 29, "magnetic_order": "none"}, "notes_on_the_results": {"notes": ["Part of Al 3p lies far down, among the s bands, which pull its lower mark down to −13.8 eV, and can pull its centre too, which comes out at −7.13 eV, so neither is given as a value.", "Within 1.5 eV of the Fermi level the density of states, per eV and atom and averaged over about 0.1 eV, is highest (1.29) at −1.45 eV. It stays above half of that from −2.38 to −0.23 eV, which reaches beyond those 1.5 eV. Within 1.5 eV of the Fermi level it is lowest (0.000) at the upper end of that range."]}, "run_times": {"this_property": ["Our DFT code, r²SCAN single point with density of states (12 atoms, 294 k-points, 1,584-point k-mesh for the density of states): 81 s on 16 vCPUs (AMD EPYC)."]}}